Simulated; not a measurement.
{"formula": "BiPtO3", "space_group": "P2_1/m", "property": "relaxed structure and formation energy", "method": {"name": "r²SCAN", "program": "dft", "known_error": "On oxides and halides in our tests, it missed measured formation enthalpies by 0.07 eV per atom and volumes by 1% on average. Its competing phases and elements may have used any of our builds. Put on one zero, their energies agreed within 0.13 meV per atom in nine of ten, but about one magnetic run in fifty ended in another state."}, "notes": ["The values with spin–orbit coupling rest on a further run, with no atom moved. All the others leave it out. In our tests on four compounds of Pb, formation energies lay 0.12 eV per atom below measured enthalpies on average without the coupling, and 0.03 below with it.", "The hull is built from a list of measured and predicted phases of these elements, in the same method. Most of those were relaxed by a learned potential and then loosely by DFT, which in a few left the potential's cell as it was.", "In our tests the cohesive energies of 22 transition metals missed by 0.4 eV per atom on average, and a compound carries its elements' errors in proportion.", "Without spin–orbit coupling, which lowers free atoms of Tl, Pb, Bi and Po, the cohesive energy is too high.", "A label such as Bi1 counts that element's sites, in the structure's order.", "The formation energy is relative to rhombohedral Bi, fcc Pt and O₂ molecules.", "With spin–orbit coupling a gap in r²SCAN is usually too narrow, so it needn't be nearer the real one than the gap without."], "caution": "Some of these results are doubtful; see the notes after them.", "structure": {"cell": {"a": 5.922, "b": 7.304, "c": 6.408, "beta": 108.08}, "sites": [["Bi", "2e", 0.0017, 0.25, 0.4548], ["Bi", "2e", 0.4599, 0.25, 0.952], ["Pt", "2a", 0, 0, 0], ["Pt", "2d", 0.5, 0, 0.5], ["O", "2e", 0.6464, 0.25, 0.4769], ["O", "2e", 0.8917, 0.25, 0.0499], ["O", "4f", 0.1196, 0.0503, 0.7427], ["O", "4f", 0.351, 0.0279, 0.1711]], "relaxed_in": "r²SCAN", "before_relaxation": {"source": "a calculated one from the Alexandria database", "space_group": "P2_1/m", "cell": {"a": 5.976, "b": 7.38, "c": 6.521, "beta": 108.63}, "sites": [["Bi", "2e", 0.0052, 0.25, 0.4587], ["Bi", "2e", 0.466, 0.25, 0.9635], ["Pt", "2a", 0, 0, 0], ["Pt", "2d", 0.5, 0, 0.5], ["O", "2e", 0.6351, 0.25, 0.4564], ["O", "2e", 0.9021, 0.25, 0.0626], ["O", "4f", 0.122, 0.0501, 0.7452], ["O", "4f", 0.3549, 0.0136, 0.172]]}}, "values": {"formation_energy_eV_per_atom": -0.925, "energy_above_hull_meV_per_atom": 54, "cohesive_energy_eV_per_atom": 4.22, "band_gap_eV": 1.1, "gap_is_direct": true, "least_direct_gap_eV": 1.1, "density_g_per_cm3": 11.4, "volume_Å3_per_atom": 13.17, "magnetic_order": "none", "formation_energy_with_spin_orbit_eV_per_atom": -0.84, "band_gap_with_spin_orbit_eV": 0.95, "least_direct_gap_with_spin_orbit_eV": 1.0, "dimensions_of_bonding": 3, "is_polar": false, "nearest_neighbours_Å": {"Pt–O": 1.99, "Bi–O": 2.15}, "neighbours": {"Bi1": "6 O at 2.15 to 2.52 Å", "Bi2": "7 O at 2.36 to 2.56 Å", "Pt1": "6 O (2 at 1.99, 2 at 2.02 and 2 at 2.04 Å) [PtO₆ octahedron, angles 80 to 100°]", "Pt2": "4 O (2 at 2.03 and 2 at 2.05 Å) [PtO₄ square, angles 84 to 96°]", "O1": "2 Pt at 2.05 Å and 1 Bi at 2.15 Å", "O2 and O4": "2 Pt at 1.99 to 2.04 Å (126 to 133° apart) and 2 Bi at 2.36 to 2.56 Å", "O3": "1 Pt at 2.02 Å and 3 Bi (1 at 2.28, 1 at 2.51 and 1 at 2.52 Å)"}, "shortest_distances_of_other_pairs_Å": {"Bi–Pt": 3.37, "Bi–Bi": 3.49, "Pt–Pt": 3.63}, "lowest_mixture_of_other_formulas": [{"formula": "BiPt2O4", "space_group": "I4_1/a", "share_of_atoms": 0.509, "formation_energy_eV_per_atom": -0.863, "structure_is_from": "our own calculations"}, {"formula": "Bi3Pt3O11", "space_group": "Pn-3", "share_of_atoms": 0.309, "formation_energy_eV_per_atom": -0.992, "structure_is_from": "the Materials Project"}, {"formula": "Bi2O3", "space_group": "P2_1/c", "share_of_atoms": 0.182, "formation_energy_eV_per_atom": -1.284, "structure_is_from": "the Materials Project"}], "energy_above_that_mixture_meV_per_atom": 54}, "notes_on_the_results": {"notes": ["DFT reaches this structure both by itself and after a learned potential has taken the relaxation's first steps. No distortion of lower symmetry was looked for, except any that an order of spins or orbitals brings, so the crystal may be unstable against one.", "Through its 6 O, Bi1 shares edges with 3 Bi and 2 Pt, and corners with 3 Bi (Bi–O–Bi 101 to 146°) and 4 Pt. Through its 7 O, Bi2 shares edges with 3 Bi and 4 Pt, and corners with 3 Bi and 4 Pt. Through its 6 O, Pt1 shares edges with 6 Bi, and corners with 2 Bi and 4 Pt (Pt–O–Pt 126 to 133°). Through its 4 O, Pt2 shares corners with 6 Bi and 4 Pt (Pt–O–Pt 126°).", "No other structure of this formula was found to lie lower.", "No moments survive from a start with parallel spins.", "The band gap is direct, at the zone-boundary point k = (0.5, 0, −0.5). The conduction bands are as low at a point near k = (0.47, 0, −0.37), to within 0.01 eV. Here k is in the reciprocal axes of the conventional cell.", "Spin–orbit coupling changes the gap by at most a third, and on average narrows the direct gaps by under a third of the least one, so the bands are taken not to be inverted by it.", "In our tests on compounds of Rh, Ir, Pd, Pt or Au with oxygen or a halogen, so narrow a gap in r²SCAN was typically 45 to 65% narrower than HSE06's, which may itself be too wide."]}, "run_times": {"relaxation_and_ground_state": ["The learned potential PET-MAD, first guess at the structure, which DFT may not use (20 atoms): 14 s on 4 vCPUs (AMD EPYC).", "r²SCAN single point, 3 runs (20 atoms): from 9 s (24 k-points) to 23 s (40 k-points, spin-polarised) on 4 vCPUs (AMD EPYC), summing to 53 s.", "r²SCAN single point (20 atoms, 144 k-points): 12 s on 16 vCPUs (AMD EPYC).", "r²SCAN relaxation, 2 runs (20 atoms): 10 s (24 k-points, 7 steps) and 20 s (72 k-points, 10 steps) on 16 vCPUs (AMD EPYC).", "r²SCAN single point with band energies (20 atoms, 40 k-points, bands at 102 k-points): 13 s on 16 vCPUs (AMD EPYC).", "r²SCAN single point with band energies, 3 runs (20 atoms, 40 k-points): from 19 s (bands at 18 k-points) to 24 s (bands at 20 k-points) on 4 vCPUs (AMD EPYC), summing to 62 s.", "r²SCAN+SOC single point with band energies, 2 runs (20 atoms, 24 k-points): 12 s (with a search for the band edges over many further k-points) and 15 s (bands at 14 k-points) on 16 vCPUs (AMD EPYC).", "Together these used 30 vCPU-minutes."]}}